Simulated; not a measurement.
{"formula": "C6H8O4Zn", "space_group": "P2/c", "property": "relaxed structure and formation energy", "method": {"name": "r²SCAN+rVV10", "program": "dft", "known_error": "On molecular and organic crystals with hydrogen in our tests, none with a Hubbard U, it put 14 formation energies 0.1 eV per atom below their measured enthalpies, and made volumes 5% too small, on average. Its competing phases and elements may have used any of our builds. Put on one zero, their energies agreed within 0.13 meV per atom in nine of ten, but about one magnetic run in fifty ended in another state."}, "notes": ["A learned potential took the relaxation's first steps, and DFT finished it. No distortion of lower symmetry was looked for, except any that an order of spins or orbitals brings, so the crystal may be unstable against one.", "The hull is built from a list of measured and predicted phases of these elements, in the same method. Most of those were relaxed by a learned potential and then loosely by DFT, which in a few left the potential's cell as it was.", "The formation energy leaves out zero-point energy, which matters with so much hydrogen.", "An organic compound can lie far above the hull and still keep, since its bonds change only over high barriers.", "The groups are judged by their atoms' distances, and leave out bonds to metals.", "A label such as H1 counts that element's sites, in the structure's order.", "The formation energy is relative to hcp Zn, H₂ molecules, graphite and O₂ molecules.", "Another structure of this formula may hold other molecules, as an isomer does, and then isn't a form of the same compound.", "The gap in r²SCAN+rVV10 is typically 20 to 30% too narrow, by our tests."], "structure": {"cell": {"a": 15.873, "b": 4.741, "c": 9.132, "beta": 90.78}, "sites": [["Zn", "4g", 0.244, 0.0382, 0.2095], ["H", "4g", -0.0035, 0.2788, 0.8778], ["H", "4g", 0.0645, 0.2648, 0.0297], ["H", "4g", 0.0626, 0.248, 0.3083], ["H", "4g", 0.1321, 0.2802, 0.4546], ["H", "4g", 0.362, 0.4492, 0.0946], ["H", "4g", 0.4228, 0.1464, 0.1185], ["H", "4g", 0.4421, 0.4231, 0.3704], ["H", "4g", 0.5011, 0.2667, 0.8842], ["C", "4g", 0.0309, 0.4112, 0.9564], ["C", "4g", 0.0943, 0.4056, 0.3773], ["C", "4g", 0.1552, 0.4369, 0.7828], ["C", "4g", 0.3357, 0.1256, 0.9429], ["C", "4g", 0.3979, 0.2899, 0.0344], ["C", "4g", 0.4686, 0.426, 0.9493], ["O", "4g", 0.1443, 0.1751, 0.7639], ["O", "4g", 0.2167, 0.4371, 0.2245], ["O", "4g", 0.2722, 0.0116, 0.0019], ["O", "4g", 0.3468, 0.1037, 0.8066]], "relaxed_in": "r²SCAN+rVV10", "before_relaxation": {"source": "a measured one from the Crystallography Open Database", "space_group": "P2/c", "cell": {"a": 16.105, "b": 4.788, "c": 9.269, "beta": 90.02}, "sites": [["Zn", "4g", 0.2467, 0.035, 0.2196], ["H", "4g", 0.001, 0.2983, 0.8845], ["H", "4g", 0.0602, 0.2816, 0.0232], ["H", "4g", 0.0647, 0.27, 0.3185], ["H", "4g", 0.1248, 0.2938, 0.455], ["H", "4g", 0.3694, 0.4368, 0.093], ["H", "4g", 0.4251, 0.163, 0.1115], ["H", "4g", 0.444, 0.4371, 0.3837], ["H", "4g", 0.4975, 0.2815, 0.8939], ["C", "4g", 0.0312, 0.4112, 0.957], ["C", "4g", 0.0947, 0.4037, 0.3811], ["C", "4g", 0.1579, 0.4411, 0.7899], ["C", "4g", 0.3376, 0.1246, 0.9521], ["C", "4g", 0.3995, 0.2892, 0.0395], ["C", "4g", 0.4686, 0.426, 0.9515], ["O", "4g", 0.148, 0.1814, 0.7717], ["O", "4g", 0.2188, 0.4317, 0.236], ["O", "4g", 0.2754, 0.0127, 0.0129], ["O", "4g", 0.3477, 0.1013, 0.8171]]}}, "values": {"formation_energy_eV_per_atom": -0.62, "energy_above_hull_meV_per_atom": 94, "cohesive_energy_eV_per_atom": 4.73, "band_gap_eV": 5.44, "gap_is_direct": false, "least_direct_gap_eV": 5.52, "density_g_per_cm3": 2.03, "volume_Å3_per_atom": 9.04, "magnetic_order": "none", "covalent_groups_of_non_metals_per_formula_unit": {"C6H8O4": 1}, "dimensions_of_bonding": 3, "is_polar": false, "nearest_neighbours_Å": {"H–C": 1.09, "C–O": 1.26, "Zn–O": 1.95}, "neighbours": {"Zn": "4 O (2 at 1.95, 1 at 1.96 and 1 at 1.97 Å) [ZnO₄ tetrahedron, angles 101 to 119°]", "H1, H2, H3, H4, H5, H6, H7 and H8": "1 C at 1.09 to 1.10 Å", "C1, C2, C5 and C6": "2 H at 1.09 to 1.10 Å (104 to 106° apart) and 2 C at 1.50 to 1.53 Å (C–C–C 112 to 115°)", "C3 and C4": "2 O at 1.26 to 1.27 Å (120 to 121° apart) and 1 C at 1.50 Å", "O1, O2, O3 and O4": "1 C at 1.26 to 1.27 Å and 1 Zn at 1.95 to 1.97 Å (C–O–Zn 110 to 131°)"}, "lowest_mixture_of_other_formulas": [{"formula": "H2O", "space_group": "R-3", "share_of_atoms": 0.474, "formation_energy_eV_per_atom": -1.067, "structure_is_from": "the Materials Project"}, {"formula": "C", "share_of_atoms": 0.289}, {"formula": "CH4", "space_group": "I-43m", "share_of_atoms": 0.132, "formation_energy_eV_per_atom": -0.258, "structure_is_from": "the Materials Project"}, {"formula": "ZnO", "space_group": "P6_3mc", "share_of_atoms": 0.105, "formation_energy_eV_per_atom": -1.665, "structure_is_from": "the Materials Project"}], "energy_above_that_mixture_meV_per_atom": 94}, "measured": ["Measured at 123 K: a = 16.105 Å, b = 4.788 Å, c = 9.269 Å and β = 90.02° (Klaus et al., Journal of the American Chemical Society, 2011; COD 4106603). The relaxed volume is 3.9% smaller. In the measured cell, the relaxed fractional coordinates put every atom within 0.15 Å of its measured place.", "Measured: volume 9.40 Å³/atom (123 K, diffraction)."], "notes_on_the_results": {"notes": ["Another structure of this formula, a measured one (COD 4330761) in space group P-1, lies 8 meV per atom above the crystal.", "The relaxed crystal is itself among the listed phases, and the Materials Project or the COD lists a sample in its space group.", "No moments survive from a start with parallel spins.", "The band gap is indirect, from the zone-boundary point k = (0, 0.5, 0) to Γ. The least direct gap lies at Γ. Here k is in the reciprocal axes of the conventional cell."]}, "run_times": {"relaxation_and_ground_state": ["The learned potential PET-MAD, first guess at the structure, which DFT may not use (76 atoms): 35 s on 4 vCPUs (AMD EPYC).", "r²SCAN+rVV10 single point, 2 runs (76 atoms): 18 s (60 k-points) and 21 s (16 k-points, spin-polarised) on 16 vCPUs (AMD EPYC).", "r²SCAN+rVV10 relaxation (76 atoms, 16 k-points, 10 steps): 36 s on 16 vCPUs (AMD EPYC).", "r²SCAN+rVV10 single point with band energies, 3 runs (76 atoms, 16 k-points): from 14 s (bands at 19 k-points) to 24 s (bands at 53 k-points) on 16 vCPUs (AMD EPYC), summing to 52 s.", "Together these used 36 vCPU-minutes."]}}